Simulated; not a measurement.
{"formula": "Sc2Te3", "space_group": "Fddd", "property": "point defect", "of": {"defect": "I on Te's site", "site": ["Te", "32h", 0.1247, 0.3749, 0.5419]}, "method": {"name": "HSE06 supercell at one k-point, with the atoms relaxed from where r²SCAN+rVV10 left them after a search in PBEsol, and corrected for its size, with r²SCAN+rVV10's changes of energy in a larger supercell of 120 atoms", "program": "VASP 6.6.1, with our DFT code for the band gap and the permittivities, and pydefect 0.10.1 for the correction", "known_error": "Twenty donors' levels were 0.13 eV from measured ones on average, but the eight deeper than 0.1 eV were 0.3 off and the worst 1.2; those tests had no larger supercell and no relaxation in the hybrid."}, "notes": ["Only the nearest neighbours are listed, so longer bonds may be left out. An element's sites are numbered in the order in which the structure lists them.", "A shallow level's depth isn't the hybrid's own, since the model takes its mass and permittivity from the study in r²SCAN.", "The remaining notes are on the crystal's structure and ground state.", "With spin–orbit coupling a gap in r²SCAN+rVV10 is usually too narrow, so it needn't be nearer the real one than the gap without."], "caution": "Some of these results are doubtful; see the notes after them.", "values": {"host_band_gap_eV": 0.61, "stable_charges": [1, 0], "transition_levels": [{"charges": "+1/0", "above_valence_band_eV": 0.61, "below_conduction_band_eV": 0.0, "kind": "shallow donor"}]}, "structure": {"origin_choice": 2, "cell": {"a": 8.255, "b": 11.661, "c": 24.681}, "sites": [["Sc", "16g", 0.125, 0.125, 0.0428], ["Sc", "16g", 0.125, 0.125, 0.3746], ["Te", "16e", 0.378, 0.125, 0.125], ["Te", "32h", 0.1247, 0.3749, 0.5419]], "relaxed_in": "r²SCAN+rVV10", "starting_structure": "a measured one from the Crystallography Open Database"}, "ground_state": {"method": "r²SCAN+rVV10", "program": "our DFT code", "energy_above_hull_meV_per_atom": 0, "magnetic_order": "none"}, "notes_on_the_results": {"notes": ["Charges from +1 to −1 were calculated, in a supercell of 60 atoms whose images lie 11.7 Å apart. There, at one mean-value k-point, away from Γ, VASP relaxed 25 defect structures with PBEsol, and then, with r²SCAN+rVV10, the best at each charge that the defect held. A relaxation stops, often at its first step in the second functional, once it is predicted to gain under 4 meV more in the first or 8 meV in the second, and that gain is counted. One that runs out of steps may have up to 50 meV left. The size correction (after Kumagai and Oba) uses a static permittivity of 22 to 23 by axis, from our DFT code's perturbation theory with r²SCAN. That functional gives this crystal a direct gap of only 0.26 eV, so the permittivity is a rough one, from a coarse k-mesh that avoids the points of high symmetry. Each of two sites of Te had its own search through the charges. The numbers here are for the site Te2, on which the defect costs least in r²SCAN+rVV10, to within 0.05 eV, at a charge of +1.", "VASP then relaxed the perfect cell and two of the defect's structures in HSE06, on the same lattice but without dispersion forces. The perfect cell's atoms moved by up to 0.02 Å, which gained 0.02 eV, and the defect's structures were given the same moves beforehand. The valence-band top is the perfect cell's highest level, moved by r²SCAN's step from its k-point to the true top. The gap of 0.61 eV is HSE06's by our DFT code on r²SCAN's structure, plus the 0.01 eV by which relaxing widened it at the cell's k-point. Spin–orbit coupling is left out, and may narrow that gap by up to a few tenths of an eV.", "With r²SCAN+rVV10, VASP also relaxed the states that are stable or nearly so in a larger supercell, of 120 atoms whose images lie 16.0 Å apart, and corrected them likewise. That changed their energies by +0.01 eV at +1. HSE06 wasn't run in that cell, and its energies at those charges are given the same changes.", "As the Fermi level rises through the gap, the defect's charge goes from +1 to 0. (+1/0) is shallow: no deeper state of its electron was found, and a hydrogen-like model with a calculated band mass of 0.36 free-electron masses binds it by under 0.01 eV. No negative state was found to be stable in the gap.", "Counting from the valence-band top, the study from r²SCAN+rVV10's energies, in HSE06's gap of 0.60 eV on r²SCAN's structure, has (+1/0) shallow, under 0.01 eV from the conduction-band bottom by a hydrogen-like model.", "At a charge of +1, it has 4 Sc at 3.00 to 3.12 Å, where Te had 4 Sc at 2.89 to 2.94 Å.", "In HSE06 some of the charge is in a band at a charge of 0, so that state is left out.", "The defect's own relaxation in HSE06 gained 0.00 eV at +1.", "At a charge of −1 the extra electrons spread widely from each of the search's usual starting structures that settled in PBEsol, whose conduction band lies too low. So four distorted starting structures were relaxed again at a k-point where that band lies 0.18 eV higher. None gave a settled structure with those electrons localised in the gap. A DX centre isn't ruled out.", "The levels on the other site are only for information, and are from r²SCAN+rVV10's energies in the first supercell, counted from HSE06's valence-band top. On Te1 it costs 0.03 eV more in mid-gap, and has (+1/0) shallow, under 0.01 eV from the conduction-band bottom by a hydrogen-like model.", "These further numbers aren't settled. A state at a charge of 0 isn't counted, since some of the charge is in a band. If it is counted, then by HSE06's own states, at +1 and 0, (+1/0) lies 0.20 eV inside the conduction band. The energy of so spread an electron depends on the cell. At its one k-point, the perfect crystal's lowest empty level lies 0.38 eV above the conduction-band bottom, and the electron gains up to 0.07 eV by exchange with itself.", "Another form of this crystal is 1 meV per atom lower, so this one may be unstable to a distortion that this supercell can't hold.", "The remaining notes are on the crystal's structure and ground state.", "In r²SCAN+rVV10, a gap as narrow as this crystal's is often half the real one, or less."]}, "run_times": {"this_property": ["Our DFT code, r²SCAN single point (20 atoms, 25 k-points): 12 s on 4 vCPUs (AMD EPYC).", "Our DFT code, r²SCAN single point (20 atoms, 96 k-points): 12 s on 16 vCPUs (AMD EPYC).", "Our DFT code, r²SCAN single point with band energies, 2 runs (20 atoms, 48 k-points): 14 s (bands at 18 k-points) and 26 s (bands at 63 k-points) on 16 vCPUs (AMD EPYC).", "Our DFT code, HSE06 single point with band energies, 2 runs (20 atoms, 32 k-points): 2.6 min (bands at 4 k-points) and 3.7 min (bands at 1 k-point) on 32 vCPUs (AMD EPYC).", "Our DFT code, r²SCAN single point with band energies (20 atoms, 32 k-points, bands at 4 k-points): 3 s on one H100 GPU.", "Our DFT code, r²SCAN DFPT permittivity and Born charges with their ground state (20 atoms, 15 k-points): 76 s on one H100 GPU.", "Our DFT code, r²SCAN DFPT Γ-point phonons with their ground state (20 atoms, 15 k-points): 39 min on 16 vCPUs (AMD EPYC).", "pydefect, finite-size charge corrections, 25 runs: 2 to 3 s each on 4 vCPUs (AMD EPYC), summing to 54 s.", "Its runs, timed or not, include those on the perfect crystal, and the semilocal search for the defect's structures."]}}